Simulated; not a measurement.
{"formula": "ScAu5", "space_group": "Cmmm", "property": "optical response and colour of a metal", "method": {"name": "r²SCAN", "program": "dft", "known_error": "In our tests on 21 metals, its reflectance near 633 nm missed the measured one by 4 percentage points in the median, but by 19 to 28 in copper, TiN and AuAl₂, and in an earlier test by 38 in VN."}, "notes": ["The spectrum is that of independent particles, without local fields or spin–orbit coupling. The free electrons' damping isn't calculated, but taken as 0.1 eV. The transitions between bands are smeared by 0.1 eV, and their lifetimes, which would smooth peaks and dips, are left out.", "A reflectance is a flat surface's at normal incidence, and the colour is that of its mirror reflection in daylight. They and ε are means over polarisations. The film is free-standing and has that mean ε, and the sunlight is AM1.5G. The sphere is far smaller than the wavelength, and a value for a range is a mean over photon energy. The dip is the lowest clear local minimum from 390 to 750 nm, and its place is only rough.", "r²SCAN puts the filled d bands of Au too high, so any transitions from them begin too low, in a true metal by some tenths of an eV.", "The lowest plasmon is taken as the first energy at which ε₁ rises through zero with an ε₂ under 2, or under 5 if that zero is sharp. The strongest peak of energy loss can lie far higher. Over 8 eV ε₁ often grazes zero, so the plasmon can be many eV wide, and another zero could have counted. Its energy hasn't been tested against measurement."], "structure": {"cell": {"a": 4.257, "b": 12.351, "c": 4.08}, "sites": [["Sc", "2a", 0, 0, 0], ["Au", "2c", 0.5, 0, 0.5], ["Au", "4i", 0, 0.3374, 0], ["Au", "4j", 0, 0.1649, 0.5]], "relaxed_in": "r²SCAN", "starting_structure": "a calculated one from the Alexandria database"}, "values": {"unscreened_plasma_energy_of_free_electrons_eV": 5.64, "least_unscreened_plasma_energy_over_polarisations_eV": 4.73, "polarisation_of_plasmon_and_onset": "along a", "lowest_plasmon_eV": 10.65, "interband_onset_eV": null, "reflectance_percent": {"450 nm": 42, "550 nm": 47, "633 nm": 59, "650 nm": 61}, "permittivity_at_633_nm": {"ε1": -5.4, "ε2": 12}, "dip_in_reflectance": {"wavelength_nm": 500, "reflectance_percent": 36}, "interband_ε2": {"0.5 eV": 53, "0.75 eV": 42, "1 eV": 31, "1.25 eV": 23, "1.5 eV": 20, "2 eV": 12, "3 eV": 19, "5 eV": 7.2}, "plasmonic_quality_−ε1/ε2_at_633_nm": 0.44, "colour_CIELAB": {"L*": 75, "a*": 11, "b*": 6, "C*": 13}, "sunlight_absorbed_by_an_opaque_piece_percent": 37, "daylight_through_a_10_nm_film_percent": 39, "width_of_hyperbolic_range_eV": 0.0, "absorption_of_a_small_sphere_in_water_um2_per_um3": {"400 to 700 nm": 18, "700 to 1350 nm": 4.8}, "mean_interband_ε2_from_800_to_2500_nm": 33}, "ground_state": {"method": "r²SCAN", "program": "dft", "energy_above_hull_meV_per_atom": 71, "magnetic_order": "none"}, "notes_on_the_results": {"notes": ["The free electrons' plasma energy is 5.64 eV (6.2 along a, 4.7 along b and 5.9 along c). The plasmon is given for light polarised along a, where the crystal conducts best. That polarisation's ε₁ first rises through zero at 2.39 eV, but with an ε₂ of 6.0 that is too damped to count as a plasmon. The lowest zero that is sharp, or has little loss, is the plasmon at 10.65 eV.", "Up to 8 eV, the mean ε₂ of the transitions between bands has a local peak of 19 at 3.1 eV. For light polarised along a, the ε₂ of the transitions between bands is already over 1 at 0.3 eV, the lowest energy that is looked at, so no onset is given. A clear window, in which it stays under 1 just above the plasmon, is looked for only where the plasmon lies under 5 eV.", "At 633 nm, by axis, ε is −7.8 + 8.0i along a, −2.0 + 16i along b and −6.4 + 13i along c. Depending on the polarisation, it reflects 65% along a, 53% along b and 59% along c, a contrast of 12 points.", "Between 0.5 and 5 eV, a small sphere of it in water absorbs with its most prominent peak at 2.28 eV, where its cross-section for each volume is 27 μm² per μm³ and ε is −2.6 + 6.2i for the polarisation that absorbs most. By 5 eV that cross-section has risen further, to 70. The sphere's plasmon needs ε₁ near −3.5 and a small ε₂.", "From 7.09 eV to 8 eV, the highest that is looked at, ε₁ is negative for one polarisation and positive for another, and that is the widest of several such stretches. But to count as hyperbolic it has to be larger in size than ε₂ in both, and no such range is 0.05 eV wide. Within that stretch it comes nearest at 7.20 eV, where ε is −0.28 + 3.8i along a, −0.24 + 3.5i along b and 0.23 + 3.4i along c.", "The remaining notes are on the crystal's structure and ground state.", "Another structure of this formula, one from Alexandria in space group C2/m, lies 7 meV per atom below the crystal."]}, "run_times": {"this_property": ["r²SCAN single point with independent-particle optics (6 atoms, 540 k-points, 270-point k-mesh for the optics, 93 bands, k·p interpolation between the k-points): 2.1 min on 4 vCPUs (Intel Xeon)."]}}